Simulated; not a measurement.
{"material": "amorphous Fe₅₈B₂₆Zr₁₁Mo₅", "nominal_atomic_percent": {"B": 26.0, "Fe": 58.0, "Mo": 5.0, "Zr": 11.0}, "how_its_cells_were_made": "The learned potential PET-OMat-S 1.0 cooled 4 melts of about 100 atoms (starting temperature 2900 to 3600 K) at 80 to 98 K/ps, with its pressure corrected to DFT's, to 45% of their starting temperature, and then to 300 K in a few ps. VASP, in r²SCAN at one k-point, with collinear spin from a ferromagnetic start, then relaxed each glass's atoms and volume at 0 K. So fast a quench leaves more disorder than a real glass has, and the composition may really crystallise or unmix.", "cell": "Number 3 of 3. One cell's values scatter about the glass's.", "atoms_in_the_cell": {"B": 26, "Fe": 58, "Mo": 5, "Zr": 11}, "structure": {"method": "A learned potential's quench, relaxed in r²SCAN by VASP.", "cubic_cell_side_angstrom": 10.478, "positions_angstrom": {"B": [[5.22, 6.75, 3.11], [10.27, 4.37, 3.75], [8.15, 2.09, 9.32], [1.73, 3.01, 5.82], [3.44, 7.93, 10.3], [1.49, 7.15, 6.34], [0.11, 1.12, 4.05], [0.16, 4.3, 2.05], [8.62, 8.6, 8.04], [1.69, 5.97, 7.54], [3.6, 3.54, 1.2], [6.2, 7.48, 7.43], [4.85, 2.49, 7.77], [10.04, 5.08, 0.59], [1.84, 0.93, 9.14], [6.32, 0.1, 1.89], [5.56, 0.2, 3.5], [3.0, 6.44, 0.82], [9.76, 10.11, 10.35], [3.94, 5.0, 0.29], [2.72, 10.11, 8.24], [4.66, 3.45, 2.64], [7.89, 4.36, 7.14], [6.1, 10.14, 9.15], [0.73, 0.67, 0.1], [3.62, 6.42, 4.04]], "Fe": [[8.15, 4.15, 4.65], [6.27, 0.65, 5.45], [10.23, 1.55, 8.89], [4.56, 1.94, 4.22], [10.43, 2.78, 5.23], [5.64, 5.97, 8.78], [5.2, 9.42, 0.35], [6.61, 3.67, 8.78], [3.64, 10.15, 4.33], [7.34, 7.39, 1.8], [6.93, 8.16, 9.42], [5.7, 3.76, 0.7], [0.89, 9.52, 3.87], [1.84, 4.67, 0.58], [4.25, 0.91, 9.16], [0.46, 9.33, 1.29], [9.42, 0.15, 2.79], [7.46, 5.6, 0.07], [7.37, 6.52, 4.16], [1.45, 7.5, 0.17], [2.04, 7.94, 8.42], [4.17, 0.48, 6.69], [1.65, 1.14, 7.12], [6.53, 1.31, 0.08], [8.47, 1.59, 4.86], [8.69, 2.4, 7.16], [8.15, 3.47, 0.68], [4.02, 3.36, 9.53], [4.43, 4.52, 7.37], [6.48, 5.08, 2.44], [1.96, 1.1, 4.87], [3.59, 2.8, 6.06], [9.47, 8.07, 2.69], [2.61, 9.87, 10.38], [5.67, 8.82, 2.64], [8.99, 1.28, 0.71], [2.38, 5.1, 5.46], [8.29, 10.39, 9.03], [10.33, 7.59, 7.55], [6.82, 9.53, 7.2], [9.68, 2.56, 2.84], [2.32, 7.79, 4.69], [6.52, 5.7, 6.39], [2.14, 9.32, 6.37], [0.16, 2.94, 0.53], [3.89, 5.36, 2.29], [2.28, 2.13, 0.25], [1.38, 0.84, 2.19], [7.93, 9.62, 1.08], [10.32, 7.76, 5.04], [8.9, 5.53, 2.44], [8.05, 6.32, 8.18], [6.55, 1.3, 8.0], [3.19, 5.98, 9.16], [0.56, 5.74, 9.23], [3.63, 6.67, 6.73], [0.55, 9.72, 8.76], [8.09, 7.72, 6.2]], "Mo": [[4.99, 4.73, 4.55], [6.31, 3.01, 6.09], [9.21, 4.12, 9.01], [5.23, 6.84, 0.64], [4.48, 8.65, 8.44]], "Zr": [[9.37, 7.58, 10.28], [9.76, 10.27, 6.38], [1.68, 3.55, 8.23], [10.05, 5.29, 6.27], [4.18, 1.16, 1.63], [7.71, 9.4, 4.1], [1.18, 6.35, 2.76], [6.9, 2.3, 2.89], [5.13, 8.16, 5.24], [2.14, 3.27, 3.23], [3.22, 8.43, 2.28]]}}, "density": {"method": "The volume that VASP's r²SCAN gave after the learned potential's quench.", "known_error": "Against 31 measured amorphous metals it was 3% high on average, and its root-mean-square error in a change was 9%.", "g_per_cm3": 7.22}}